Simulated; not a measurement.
{"formula": "Y4SnTe4", "space_group": "C2/m", "property": "Seebeck coefficient against doping and temperature", "of": {"carriers": "holes"}, "method": {"name": "Boltzmann equation at a constant relaxation time, on r²SCAN's bands with spin–orbit coupling and without rVV10", "program": "The DFT code and BoltzTraP2 26.3.1", "known_error": "In our tests on six undoped semimetals at 300 K, it had the wrong sign in four, and missed the measured coefficients by 9 to 177 μV/K. In later tests with the DFT code on ScAs and WSi₂, whose bands overlap by over 1 eV, it had the right signs, and missed their small coefficients by up to 7 μV/K. Our only test on a doped crystal whose bands overlap by over 0.1 eV in r²SCAN was Cu₃SbSe₄, which is really a semiconductor, and there it missed measured coefficients by up to 340 μV/K. Our checks add no k-points between the lines that a note describes, so a value can occasionally be off by several times what they show, above all where many bands cross near an edge, as in a supercell."}, "notes": ["Each mass is that of one parabolic band with as many holes and the same conductivity or Seebeck coefficient. Those are of the holes alone, and count the undoped crystal's own among them.", "The values without an axis are for grains of all orientations side by side. In so low a symmetry the axes are the conductivity's principal ones, which are found anew at each doping and temperature.", "While one sign of carrier conducts, the coefficient depends on how the relaxation time changes with energy, and not on its length. The second set of values has scattering in proportion to the density of states, which in doped crystals missed measurements by more, nearly always falling short, and sometimes had the wrong sign. Among undoped semimetals it had the measured sign in CoSi, NbP, NbAs, TaAs and ScAs, but on r²SCAN's bands not in Fe₂VAl.", "Doping only moves the Fermi level in the static crystal's bands, which is crude at 10²¹ per cm³. Phonon drag and polarons are left out, and whether the crystal can be so doped or so heated isn't calculated."], "caution": "Some of these results are doubtful; see the notes after them.", "structure": {"cell": {"a": 14.519, "b": 4.357, "c": 10.672, "beta": 119.86}, "sites": [["Y", "4i", 0.1971, 0, 0.3004], ["Y", "4i", 0.4053, 0, 0.1009], ["Sn", "2a", 0, 0, 0], ["Te", "4i", 0.1977, 0, 0.7987], ["Te", "4i", 0.3981, 0, 0.5966]], "relaxed_in": "r²SCAN+rVV10", "starting_structure": "a guess, made by putting other elements into another crystal's structure, and relaxing or resizing it with learned potentials"}, "values": {"net_doping_per_cm3": [1e+18, 1e+19, 1e+20, 1e+21], "seebeck_coefficient_microvolt_per_K": {"300 K": [-33, -32, -16, 17], "600 K": [-46, -44, -23, 34], "900 K": [-51, -49, -30, 46]}, "seebeck_coefficient_with_scattering_by_density_of_states_microvolt_per_K": {"300 K": [-14, -13, 3, -8], "600 K": [-15, -14, -3, -9], "900 K": [-20, -19, -12, -9]}, "seebeck_coefficient_by_axis_microvolt_per_K": {"best conducting": {"300 K": [-25, -24, -10, 21], "600 K": [-33, -32, -11, 39], "900 K": [-33, -31, -12, 51]}, "second": {"300 K": [-38, -36, -17, 11], "600 K": [-56, -54, -28, 24], "900 K": [-67, -65, -42, 37]}, "third": {"300 K": [-44, -43, -29, 14], "600 K": [-60, -59, -44, 30], "900 K": [-67, -66, -54, 43]}}, "conductivity_over_relaxation_time_1e18_per_ohm_m_s": {"300 K": [20, 20, 17, 41], "600 K": [23, 22, 20, 40], "900 K": [26, 26, 25, 39]}, "conductivity_over_relaxation_time_by_axis_1e18_per_ohm_m_s": {"best conducting": {"300 K": [29, 29, 26, 72], "600 K": [33, 33, 31, 71], "900 K": [38, 38, 37, 68]}, "second": {"300 K": [16, 16, 13, 31], "600 K": [18, 18, 16, 30], "900 K": [22, 22, 20, 29]}, "third": {"300 K": [14, 14, 11, 21], "600 K": [16, 16, 14, 21], "900 K": [19, 19, 17, 21]}}, "undoped_seebeck_coefficient_microvolt_per_K": {"300 K": -33, "600 K": -46, "900 K": -51}, "undoped_seebeck_coefficient_with_scattering_by_density_of_states_microvolt_per_K": {"300 K": -14, "600 K": -15, "900 K": -20}, "undoped_seebeck_coefficient_by_axis_microvolt_per_K": {"best conducting": {"300 K": -25, "600 K": -34, "900 K": -33}, "second": {"300 K": -38, "600 K": -56, "900 K": -67}, "third": {"300 K": -44, "600 K": -60, "900 K": -67}}, "undoped_conductivity_over_relaxation_time_1e18_per_ohm_m_s": {"300 K": 20, "600 K": 23, "900 K": 26}, "undoped_conductivity_over_relaxation_time_by_axis_1e18_per_ohm_m_s": {"best conducting": {"300 K": 29, "600 K": 33, "900 K": 38}, "second": {"300 K": 16, "600 K": 18, "900 K": 22}, "third": {"300 K": 14, "600 K": 16, "900 K": 19}}, "undoped_carriers_of_each_sign_per_cm3": {"300 K": 1.1e+20, "600 K": 1.3e+20, "900 K": 1.7e+20}, "fermi_level_below_the_valence_band_top_eV": {"300 K": [0.29, 0.29, 0.33, 0.66], "600 K": [0.29, 0.3, 0.34, 0.65], "900 K": [0.3, 0.3, 0.34, 0.64]}, "conductivity_mass_in_electron_masses": {"300 K": [0.34, 0.34, 0.37, 0.68], "600 K": [0.37, 0.37, 0.4, 0.7], "900 K": [0.42, 0.42, 0.45, 0.73]}, "seebeck_mass_in_electron_masses": {"300 K": [0.33, 0.34, 0.4, 0.58], "600 K": [0.38, 0.38, 0.42, 0.57], "900 K": [0.42, 0.43, 0.45, 0.58]}, "highest_power_factor_over_relaxation_time_1e10_W_per_m_K2_s": {"300 K": 1.9, "600 K": 5.2, "900 K": 8.4}, "doping_at_that_power_factor_per_cm3": {"300 K": 4e+20, "600 K": 7e+20, "900 K": 1e+21}, "seebeck_coefficient_at_that_power_factor_microvolt_per_K": {"300 K": 28, "600 K": 40, "900 K": 47}, "overlap_of_these_bands_eV": 0.4}, "ground_state": {"method": "r²SCAN+rVV10", "program": "dft", "energy_above_hull_meV_per_atom": 8, "magnetic_order": "none"}, "notes_on_the_results": {"notes": ["The undoped crystal's own electrons and holes change the coefficient by 10 μV/K or more up to 10²⁰ per cm³ at 300 K, up to 10²⁰ at 600 K and up to 10²⁰ at 900 K, and the second set's often at heavier doping and lower temperature too. Those values, of which some even have their sign reversed, hang on the overlap, and on giving electrons and holes the same relaxation time. r²SCAN can close a real gap. HSE06 gives these bands no gap.", "The bands have an overlap of 0.40 eV, against an overlap of 0.29 eV without spin–orbit coupling. A narrow gap or an overlap can change much with the method, and these results with it.", "Within 0.3 eV of their top, the valence bands have maxima at Γ (one valley) and at Γ (one valley, 0.27 eV lower).", "The sums count the calculated bands' states within 1.2 eV of the band edges, with BoltzTraP2's limit on the Fermi function's argument (fd._FD_XMAX) set to 60. For the second set, our script finds the mean squared velocity at each energy in bins of 0.005 meV, on up to eight randomly shifted k-meshes.", "BoltzTraP2 interpolated the bands from 2,237 k-points that symmetry leaves distinct, and misses further points near the edges by about 1 meV. The crystal's lattice planes lie up to 9.3 Å apart, so each k-point near a band edge was put on a line of 12 across the zone, at right angles to those planes. As a check, the sums were repeated with lines of half as many, and with a Fourier series that is smoother from one line to the next, and on a coarser mesh of the interpolated bands, each time with other random shifts. That changes the given tables of Seebeck coefficients and conductivities by 1% or less, with a coefficient's size taken as at least 86 μV/K and at most 500.", "If the real crystal has a gap, even HSE06 may leave it too narrow or closed, since the structure was relaxed without one, which can move the bonds that set it.", "The undoped values hang on the overlap, and the coefficient above all on the assumption that electrons and holes have the same relaxation time.", "The highest power factor is sought among the dopings of 10¹⁷ to 10²¹ per cm³ that give the coefficient the carriers' own sign, and leave the Fermi level within 0.5 eV of the overlap. At 300, 600 and 900 K its coefficient is under 100 μV/K in size, so the carriers' own conduction of heat would leave a poor thermoelectric."]}, "run_times": {"this_property": ["r²SCAN single point (9 atoms, 36 k-points): 13 s on 4 vCPUs (AMD EPYC).", "r²SCAN single point (9 atoms, 300 k-points): 17 s on 16 vCPUs (Intel Xeon).", "r²SCAN single point with band energies (9 atoms, 144 k-points, bands at 232 k-points): 35 s on 16 vCPUs (Intel Xeon).", "r²SCAN single point with band energies (9 atoms, 144 k-points, bands at 20 k-points): 27 s on 4 vCPUs (Intel Xeon).", "r²SCAN+SOC single point with band energies, 4 runs (9 atoms, 200 k-points): from 47 s (bands at 43 k-points) to 1.9 min (bands at 262 k-points) on 16 vCPUs, summing to 5.5 min.", "r²SCAN+SOC single point with band energies, 6 runs (9 atoms, 200 k-points): from 66 s (bands at 243 k-points) to 4.7 min (bands at 244 k-points) on 16 vCPUs (Intel Xeon), summing to 17 min.", "BoltzTraP2, band interpolation and Boltzmann transport, 2 runs (9 atoms, 8 bands, 2,237 irreducible k-points): 92 s to 2.8 min each on 16 vCPUs.", "BoltzTraP2, band interpolation and Boltzmann transport, 2 runs (9 atoms, 8 bands): 58 s (2,237 irreducible k-points) and 71 s (1,730 irreducible k-points) on 4 vCPUs (Intel Xeon).", "BoltzTraP2, band interpolation and search for valleys (9 atoms, 8 bands, 784 irreducible k-points): 26 s on 4 vCPUs (AMD EPYC).", "Together these used 7.5 vCPU-hours."]}}